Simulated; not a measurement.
{"formula": "Ba7Al(BO3)6", "space_group": "R-3", "property": "relaxed structure and formation energy", "method": {"name": "r²SCAN", "program": "dft", "known_error": "On oxides and halides in our tests, it missed measured formation enthalpies by 0.07 eV per atom and volumes by 1% on average. Its competing phases and elements may have used one too. Put on one zero, their energies agreed within 0.13 meV per atom in nine of ten, but about one magnetic run in fifty ended in another state."}, "notes": ["A learned potential took the relaxation's first steps, and DFT finished it. No distortion of lower symmetry was looked for, except any that an order of spins or orbitals brings, so the crystal may be unstable against one.", "The hull is built from a list of measured and predicted phases of these elements, in the same method. Most of those were relaxed by a learned potential and then loosely by DFT, which in a few left the potential's cell as it was.", "The states at the Fermi level are averaged over about 0.1 eV.", "A label such as Ba1 counts that element's sites, in the structure's order.", "The formation energy is relative to bcc Ba, fcc Al, α-rhombohedral B and O₂ molecules.", "Our list of phases has no other structure of this formula, so none was compared.", "Without a U, r²SCAN can turn an insulating oxide or halide with moments into a metal.", "r²SCAN can give a metal moments that are too large, or that the real one lacks, and can choose the wrong order."], "caution": "Some of these results are doubtful; see the notes after them.", "values": {"formation_energy_eV_per_atom": -2.967, "energy_above_hull_meV_per_atom": 11, "cohesive_energy_eV_per_atom": 6.28, "band_gap_eV": 0.0, "states_at_fermi_level_per_eV_per_atom": 0.37, "unenhanced_sommerfeld_coefficient_mJ_per_K2_per_mol_of_atoms": 0.88, "density_g_per_cm3": 4.77, "volume_Å3_per_atom": 14.58, "magnetic_order": "ferromagnetic", "kind_of_order_is_decided_in_this_method": false, "net_moment_μB_per_formula_unit": 1.0, "dimensions_of_bonding": 3, "is_polar": false, "nearest_neighbours_Å": {"B–O": 1.37, "Al–O": 1.94, "Ba–O": 2.62}, "neighbours": {"Ba1": "6 O at 2.64 Å [BaO₆ octahedron, angles 85 to 95°]", "Ba2": "9 O at 2.62 to 3.08 Å", "Al": "6 O at 1.94 Å [AlO₆ octahedron, angles 86 to 94°]", "B": "3 O (1 at 1.37, 1 at 1.38 and 1 at 1.39 Å)", "O1": "1 B at 1.38 Å and 4 Ba at 2.79 to 3.08 Å", "O2": "1 B at 1.39 Å, 1 Al at 1.94 Å (B–O–Al 144°) and 3 Ba (1 at 2.76, 1 at 2.86 and 1 at 3.05 Å)", "O3": "1 B at 1.37 Å and 3 Ba (1 at 2.62, 1 at 2.64 and 1 at 2.66 Å)"}, "shortest_distances_of_other_pairs_Å": {"Ba–B": 3.08, "Ba–Al": 3.57}, "lowest_mixture_of_other_formulas": [{"formula": "Ba3(BO3)2", "space_group": "C2/c", "share_of_atoms": 0.602, "formation_energy_eV_per_atom": -3.026, "structure_is_from": "our own calculations"}, {"formula": "BaB2O4", "space_group": "P2_1/c", "share_of_atoms": 0.273, "formation_energy_eV_per_atom": -2.903, "structure_is_from": "our own calculations"}, {"formula": "BaAl2O4", "space_group": "P6_3", "share_of_atoms": 0.109, "formation_energy_eV_per_atom": -3.326, "structure_is_from": "the Materials Project"}, {"formula": "O2", "space_group": "C2/m", "share_of_atoms": 0.016, "formation_energy_eV_per_atom": -0.028, "structure_is_from": "the Materials Project"}], "energy_above_that_mixture_meV_per_atom": 11}, "structure": {"cell": {"a": 13.037, "c": 9.512}, "sites": [["Ba", "3a", 0, 0, 0], ["Ba", "18f", 0.0424, 0.4725, 0.2984], ["Al", "3b", 0, 0, 0.5], ["B", "18f", 0.0587, 0.1884, 0.2575], ["O", "18f", 0.0087, 0.2535, 0.2116], ["O", "18f", 0.0351, 0.1396, 0.3917], ["O", "18f", 0.0382, 0.8637, 0.1727]], "relaxed_in": "r²SCAN", "before_relaxation": {"source": "a guess, made by putting other elements into another crystal's structure, and relaxing or resizing it with learned potentials", "space_group": "R-3", "cell": {"a": 12.997, "c": 9.543}, "sites": [["Ba", "3a", 0, 0, 0], ["Ba", "18f", 0.0413, 0.4704, 0.2999], ["Al", "3b", 0, 0, 0.5], ["B", "18f", 0.0557, 0.1873, 0.2571], ["O", "18f", 0.0047, 0.2518, 0.2106], ["O", "18f", 0.0316, 0.1385, 0.3911], ["O", "18f", 0.04, 0.8654, 0.1735]]}}, "notes_on_the_results": {"notes": ["Through its 6 O, Ba1 shares corners with 12 Ba (Ba–O–Ba 110 to 132°) and 6 B. Through its 9 O, Ba2 shares faces with 2 Ba and 1 Al, edges with 5 Ba and 3 B, and corners with 6 Ba and 3 B. Through its 6 O, Al shares faces with 6 Ba, and corners with 6 B. Through its 3 O, B shares edges with 3 Ba, and corners with 4 Ba and 1 Al.", "The BaB₂O₄ in the mixture lies 8 meV per atom below a measured form, which is in space group R3c (COD 2015570).", "The relaxed crystal is itself among the listed phases, one built by analogy with a form of Ba₇SnB₆O₁₈.", "The magnetic order is undecided, since the lowest states are too close to rank with confidence.", "Its Fermi level lies less than 0.1 eV below a gap of about 5.1 eV, with 1 hole between them for every 32 atoms. A functional without exact exchange, or a high symmetry, can spread out a carrier that the real crystal traps."]}, "run_times": {"relaxation_and_ground_state": ["The learned potential PET-MAD, first guess at the structure, which DFT may not use (32 atoms): 23 s on 4 vCPUs (AMD EPYC).", "r²SCAN single point, 11 runs: from 6 s (32 atoms, 54 k-points, light settings) to 36 s (32 atoms, 54 k-points, spin-polarised, light settings) on 16 vCPUs (AMD EPYC), summing to 3.0 min.", "r²SCAN relaxation (32 atoms, 100 k-points, spin-polarised, 6 steps): 35 s on 16 vCPUs (AMD EPYC).", "r²SCAN single point with band energies, 2 runs (32 atoms, 6×6×6 k-mesh, spin-polarised): 38 s (bands at 18 k-points) and 64 s (bands at 97 k-points) on 16 vCPUs (AMD EPYC).", "Together these used 87 vCPU-minutes."]}}